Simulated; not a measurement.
{"formula": "FeSn3", "space_group": "Cmce", "property": "relaxed structure and formation energy", "method": {"name": "r²SCAN", "program": "dft", "known_error": "On magnetic metals in our tests, it missed measured formation enthalpies by 0.08 eV per atom and volumes by 2% on average. Its competing phases and elements may have used any of our builds. Put on one zero, their energies agreed within 0.13 meV per atom in nine of ten, but about one magnetic run in fifty ended in another state."}, "notes": ["A learned potential took the relaxation's first steps, and DFT finished it. No distortion of lower symmetry was looked for, except any that an order of spins or orbitals brings, so the crystal may be unstable against one.", "The values with spin–orbit coupling rest on a further run, with no atom moved and the spins started along c. All the others leave it out.", "The hull is built from a list of measured and predicted phases of these elements, in the same method. Most of those were relaxed by a learned potential and then loosely by DFT, which in a few left the potential's cell as it was.", "In our tests the cohesive energies of 22 transition metals missed by 0.4 eV per atom on average, and a compound carries its elements' errors in proportion.", "The states at the Fermi level are averaged over about 0.1 eV.", "A label such as Sn1 counts that element's sites, in the structure's order.", "The formation energy is relative to ferromagnetic bcc Fe and grey Sn.", "r²SCAN puts the magnetic metals Cr, Fe and Co too low in energy beside many of their compounds, so one that has been made can seem unstable, most of all where that element is among its competing phases. In our tests, the formation energies of CoSb, Co₂P, Zr₂Co, HfCo₂, FeGe, FeSi and Cr₃Si lay about 0.1 to 0.2 eV per atom above measured ones, but those of Pt's alloys with Cr or Fe (CrPt₃, FePt, FePt₃ and Fe₃Pt) lay about as far below. r²SCAN puts grey tin, the reference for Sn, about 0.1 eV per atom too far below white tin, the metal (against the real difference in Mehl et al., arXiv:2010.07168). So a metal's formation energy can be about 0.1 eV too high for each Sn atom, as our fit to measured intermetallics also finds, with a wide scatter. That changes its energy above the hull only where elemental Sn is a competing phase.", "r²SCAN can give a metal moments that are too large, or that the real one lacks, and can choose the wrong order."], "caution": "Some of these results are doubtful; see the notes after them.", "values": {"formation_energy_eV_per_atom": 0.16, "energy_above_hull_meV_per_atom": 160, "cohesive_energy_eV_per_atom": 3.45, "band_gap_eV": 0.0, "states_at_fermi_level_per_eV_per_atom": 0.41, "unenhanced_sommerfeld_coefficient_mJ_per_K2_per_mol_of_atoms": 0.97, "density_g_per_cm3": 7.49, "volume_Å3_per_atom": 22.84, "magnetic_order": "ferromagnetic", "kind_of_order_is_decided_in_this_method": true, "net_moment_μB_per_formula_unit": 2.25, "formation_energy_with_spin_orbit_eV_per_atom": 0.162, "band_gap_with_spin_orbit_eV": 0.0, "states_at_fermi_level_with_spin_orbit_per_eV_per_atom": 0.41, "dimensions_of_bonding": 3, "is_polar": false, "nearest_neighbours_Å": {"Fe–Fe": 2.55, "Fe–Sn": 2.74}, "neighbours": {"Fe": "1 Fe at 2.55 Å and 8 Sn (4 at 2.74, 2 at 2.80 and 2 at 2.81 Å)", "Sn1": "4 Fe at 2.74 Å and 3 Sn (1 at 2.86 and 2 at 3.06 Å)", "Sn2": "2 Fe at 2.80 and 2.81 Å and 6 Sn (1 at 3.02, 1 at 3.06 and 4 at 3.22 Å)"}, "lowest_mixture_of_other_formulas": [{"formula": "Sn", "share_of_atoms": 0.75}, {"formula": "Fe", "share_of_atoms": 0.25}], "energy_above_that_mixture_meV_per_atom": 160}, "structure": {"cell": {"a": 17.65, "b": 6.434, "c": 6.437}, "sites": [["Fe", "8d", 0.0721, 0, 0], ["Sn", "8f", 0, 0.1571, 0.343], ["Sn", "16g", 0.1646, 0.238, 0.7358]], "relaxed_in": "r²SCAN", "before_relaxation": {"source": "a calculated one from the Open Quantum Materials Database", "space_group": "Cmce", "cell": {"a": 16.892, "b": 6.424, "c": 6.444}, "sites": [["Fe", "8d", 0.0739, 0, 0], ["Sn", "8f", 0, 0.1592, 0.3407], ["Sn", "16g", 0.1638, 0.1834, 0.6825]]}}, "notes_on_the_results": {"notes": ["The crystal's relaxation moved far from the starting structure.", "Another structure of this formula, one built by analogy with a form of CoSn₃, in space group I4_1/acd, is level with the crystal, and has nearly the same volume."]}, "run_times": {"relaxation_and_ground_state": ["The learned potential PET-OMat, first guess at the structure, which DFT may not use (16 atoms): 8 s on 4 vCPUs (Intel Xeon).", "r²SCAN single point, 20 runs: from 12 s (16 atoms, 36 k-points, spin-polarised) to 4.8 min (32 atoms, 72 k-points, spin-polarised, light settings) on 4 vCPUs, summing to 31 min.", "r²SCAN single point (32 atoms, 72 k-points, spin-polarised, light settings): 4 s on one H100 GPU.", "r²SCAN single point (32 atoms, 72 k-points, spin-polarised, light settings): 62 s on 16 vCPUs (Intel Xeon).", "r²SCAN relaxation, 3 runs (spin-polarised): from 5 s (32 atoms, 60 k-points, 5 steps) to 6 s (32 atoms, 144 k-points, 4 steps) on one H100 GPU, summing to 16 s.", "r²SCAN relaxation, 3 runs (spin-polarised): from 29 s (16 atoms, 288 k-points, 4 steps) to 1.8 min (32 atoms, 72 k-points, 7 steps) on 16 vCPUs, summing to 3.6 min.", "r²SCAN relaxation (16 atoms, 120 k-points, spin-polarised, 6 steps): 9.8 min on 4 vCPUs (AMD EPYC 7R43).", "r²SCAN single point with band energies (16 atoms, 288 k-points, bands at 128 k-points, spin-polarised): 67 s on 16 vCPUs (Intel Xeon).", "r²SCAN single point with density of states (16 atoms, 75 k-points, 600-point k-mesh for the density of states, spin-polarised): 25 s on 16 vCPUs (AMD EPYC).", "r²SCAN+SOC single point with density of states (16 atoms, 75 k-points, 600-point k-mesh for the density of states): 29 s on one H100 GPU.", "Together these used 4.4 vCPU-hours and 49 s of an H100."]}}